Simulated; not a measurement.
{"formula": "Ag2HfTeO6", "space_group": "Fm-3m", "property": "band gap under pressure", "method": {"name": "r²SCAN, from cells of slightly less and more volume with the shape and atoms relaxed, at 0 K", "program": "dft", "known_error": "In our tests of r²SCAN on nine mostly stiff crystals without moments, the gap's dE/d ln V was on average 1.0 eV from the measured one and its dE/dP 7 meV per GPa, though a soft crystal's error per GPa can be many times that."}, "notes": ["The slopes leave out spin–orbit coupling, which can change them.", "The remaining notes are on the crystal's structure and ground state.", "r²SCAN puts Cu's and Ag's filled d levels too high, so such a compound's gap is typically 0.8 to 1.5 eV too narrow, and can close."], "values": {"gap_slope_with_pressure_meV_per_GPa": 21.9, "gap_slope_with_log_volume_eV": -4.23, "least_direct_gap_slope_with_log_volume_eV": -5.54, "hydrostatic_bulk_modulus_GPa": 193}, "structure": {"cell": {"a": 7.931}, "sites": [["Ag", "8c", 0.25, 0.25, 0.25], ["Hf", "4a", 0, 0, 0], ["Te", "4b", 0.5, 0.5, 0.5], ["O", "24e", 0.2595, 0, 0]], "relaxed_in": "r²SCAN", "starting_structure": "a calculated one from the Alexandria database"}, "ground_state": {"method": "r²SCAN", "program": "dft", "energy_above_hull_meV_per_atom": 35, "band_gap_eV": 2.22, "band_gap_with_spin_orbit_eV": 2.19, "magnetic_order": "none"}, "notes_on_the_results": {"notes": ["With 2% less and more volume (steps of 0.02 in ln V), and the shape and atoms relaxed, the pressure changes by +4.04 and −3.68 GPa, which is a bulk modulus of 193 GPa.", "The r²SCAN gap changes by +81 meV when squeezed and by −88 meV when stretched, so dE/d ln V is −4.23 eV and dE/dP is 21.9 meV per GPa.", "The least direct gap changes by +108 meV when squeezed and by −114 meV when stretched, so its dE/d ln V is −5.54 eV and its dE/dP is 28.7 meV per GPa."]}, "run_times": {"this_property": ["r²SCAN relaxation in a fixed cell, 3 runs (10 atoms, 7×7×7 k-mesh): from 13 s (1 step) to 20 s (3 steps) on 4 vCPUs (Intel Xeon), summing to 53 s.", "r²SCAN single point with band energies, 3 runs (10 atoms, 4×4×4 k-mesh): from 8 s to 9 s (both of those: bands at 23 k-points) on 4 vCPUs (Intel Xeon), summing to 26 s.", "Together these used 5.3 vCPU-minutes."]}}